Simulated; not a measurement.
{"formula": "SrCuF6", "space_group": "R-3m", "property": "magnetic ground state among collinear orders", "method": {"name": "r²SCAN", "program": "dft", "known_error": "On oxides and halides that come out as metals without a U in our tests, it told rightly whether a magnet has a net moment or is an antiferromagnet in 25 of 44, and gave moments to 32 of 38 that have no magnetic order. Its competing phases and elements may have used one too. Put on one zero, their energies agreed within 0.13 meV per atom in nine of ten, but about one magnetic run in fifty ended in another state."}, "notes": ["The moments are spins alone, and a site's is that within a sphere whose radius is about 0.4 of its atom's shortest bond.", "The polarisation is averaged over about 0.1 eV.", "Without a U, r²SCAN can turn an insulating oxide or halide with moments into a metal.", "r²SCAN can give a metal moments that are too large, or that the real one lacks, and can choose the wrong order."], "caution": "Some of these results are doubtful; see the notes after them.", "values": {"magnetic_order": "ferromagnetic", "kind_of_order_is_decided_in_this_method": false, "net_moment_μB_per_formula_unit": 1.0, "magnetisation_T": 0.12, "site_moments_μB": {"Cu": 0.66, "F": 0.05}, "spin_polarisation_at_fermi_level_percent": 100, "whole_band_gap_of_the_insulating_spin_eV": 1.34, "list_of_orders": [{"order": "parallel spins", "energy_meV_per_magnetic_atom": 0}, {"order": "spins opposed in all of the Cu–Cu pairs at 4.69 Å and none at 6.05 Å", "energy_meV_per_magnetic_atom": 0.2}, {"order": "spins opposed in 1/3 of the Cu–Cu pairs at 4.69 Å and 1/3 at 6.05 Å", "energy_meV_per_magnetic_atom": 21}, {"order": "spins opposed in 2/3 of the Cu–Cu pairs at 4.69 Å and 2/3 at 6.05 Å", "energy_meV_per_magnetic_atom": 68}]}, "structure": {"cell": {"a": 7.161, "c": 6.619}, "sites": [["Sr", "3a", 0, 0, 0], ["Cu", "3b", 0, 0, 0.5], ["F", "18h", 0.1162, 0.8838, 0.6681]], "relaxed_in": "r²SCAN", "starting_structure": "a calculated one from the Alexandria database"}, "ground_state": {"method": "r²SCAN", "program": "dft", "energy_above_hull_meV_per_atom": 0}, "notes_on_the_results": {"notes": ["By their coarse meshes of k-points, the list's energies can be several meV off.", "The magnetic order is undecided, since the lowest states are too close to rank with confidence. One of them has opposed spins and no net moment, and the values are for another.", "This is the lowest state found from 11 collinear starts. The list's distances and energies, per Cu, are from rougher runs with fewer k-points, on the structure relaxed from parallel spins. With the full k-points, and relaxed only where that promised a gain, the best other state lies 0.7 meV per Cu higher. The list leaves out further states, from +69 up.", "The Cu ions lie on a symmetry axis and, by a rough count from the net moment, may have their d level partly filled. Uniform strains that split it led to no clearly lower state, but no run started from a Jahn–Teller distortion that alternates from ion to ion. So r²SCAN could have missed a gap that needs such a distortion, or an order of the orbitals or charges.", "It is a half-metal, with its gap in the minority spin."]}}